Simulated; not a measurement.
{"formula": "ScRhIrSn", "space_group": "I-4m2", "property": "relaxed structure and formation energy", "method": {"name": "r²SCAN", "program": "our DFT code", "known_error": "On alloys and other crystals with few anions or none in our tests, it missed measured formation enthalpies by 0.05 eV per atom and volumes by 1.5% on average. Its competing phases and elements may have used one too. Put on one zero, their energies agreed within 0.13 meV per atom in nine of ten, but about one magnetic run in fifty ended in another state."}, "notes": ["A learned potential took the relaxation's first steps, and DFT finished it. No distortion of lower symmetry was looked for, except any that an order of spins or orbitals brings, so the crystal may be unstable against one.", "The values with spin–orbit coupling rest on a further run, with no atom moved. All the others leave it out. In our tests on six compounds, our DFT code and VASP differed by 0.01 eV per atom on average in the coupling's effect on the formation energy.", "The hull is built from a list of measured and predicted phases of these elements, in the same method. Most of those were relaxed by a learned potential and then loosely by DFT, which in a few left the potential's cell as it was.", "In our tests the cohesive energies of 22 transition metals missed by 0.4 eV per atom on average, and a compound carries its elements' errors in proportion.", "The states at the Fermi level are averaged over about 0.1 eV.", "Our list of phases has no other structure of this formula, so none was compared.", "r²SCAN puts grey tin, the reference for Sn, about 0.1 eV per atom too far below white tin, the metal (against the real difference in Mehl et al., arXiv:2010.07168). So a metal's formation energy can be about 0.1 eV too high for each Sn atom, as our fit to measured intermetallics also finds, with a wide scatter. That changes its energy above the hull only where elemental Sn is a competing phase."], "structure": {"cell": {"a": 4.312, "c": 7.086}, "sites": [["Sc", "2a", 0, 0, 0], ["Rh", "2c", 0, 0.5, 0.25], ["Ir", "2d", 0, 0.5, 0.75], ["Sn", "2b", 0, 0, 0.5]], "relaxed_in": "r²SCAN", "before_relaxation": {"source": "a calculated one from the Alexandria database", "space_group": "I-4m2", "cell": {"a": 4.34, "c": 7.15}, "sites": [["Sc", "2a", 0, 0, 0], ["Rh", "2c", 0, 0.5, 0.25], ["Ir", "2d", 0, 0.5, 0.75], ["Sn", "2b", 0, 0, 0.5]]}}, "values": {"formation_energy_eV_per_atom": -0.854, "energy_above_hull_meV_per_atom": 0, "cohesive_energy_eV_per_atom": 5.82, "band_gap_eV": 0.0, "states_at_fermi_level_per_eV_per_atom": 0.23, "unenhanced_sommerfeld_coefficient_mJ_per_K2_per_mol_of_atoms": 0.54, "density_g_per_cm3": 11.56, "volume_Å3_per_atom": 16.47, "magnetic_order": "none", "formation_energy_with_spin_orbit_eV_per_atom": -0.838, "band_gap_with_spin_orbit_eV": 0.0, "states_at_fermi_level_with_spin_orbit_per_eV_per_atom": 0.24, "dimensions_of_bonding": 3, "is_polar": false, "nearest_neighbours_Å": {"Rh–Sn": 2.79, "Sc–Ir": 2.79, "Sc–Rh": 2.79}, "neighbours": {"Sc": "4 Rh at 2.79 Å, 4 Ir at 2.79 Å and 4 Sn at 3.05 Å [cuboctahedron]", "Rh": "4 Sc at 2.79 Å, 4 Sn at 2.79 Å and 4 Ir at 3.05 Å [cuboctahedron]", "Ir": "4 Sc at 2.79 Å, 4 Sn at 2.79 Å and 4 Rh at 3.05 Å [cuboctahedron]", "Sn": "4 Rh at 2.79 Å, 4 Ir at 2.79 Å and 4 Sc at 3.05 Å [cuboctahedron]"}, "lowest_mixture_of_other_formulas": [{"formula": "ScRh2Sn", "space_group": "I4/mmm", "share_of_atoms": 0.455, "formation_energy_eV_per_atom": -0.942, "structure_is_from": "OQMD"}, {"formula": "Sc2Ir3Sn2", "space_group": "R3m", "share_of_atoms": 0.318, "formation_energy_eV_per_atom": -0.841, "structure_is_by_analogy": true}, {"formula": "Sc2Ir5Sn", "space_group": "Pbam", "share_of_atoms": 0.182, "formation_energy_eV_per_atom": -0.736, "structure_is_by_analogy": true}, {"formula": "RhSn", "space_group": "Pnma", "share_of_atoms": 0.045, "formation_energy_eV_per_atom": -0.488, "structure_is_by_analogy": true}], "energy_above_that_mixture_meV_per_atom": -2}, "notes_on_the_results": {"notes": ["The formation energy is relative to hcp Sc (ferromagnetic in r²SCAN, unlike the real metal; the moments lower it by about 40 meV per atom), fcc Rh, fcc Ir and grey Sn.", "The RhSn in the mixture lies 27 meV per atom below a measured form, which is in space group P2_13 (COD 1538742).", "The relaxed crystal is itself among the listed phases, one from Alexandria.", "No lower state came from starting with parallel spins."]}, "run_times": {"relaxation_and_ground_state": ["The learned potential PET-MAD, first guess at the structure, which DFT may not use (4 atoms): 11 s on 4 vCPUs (AMD EPYC).", "Our DFT code, r²SCAN single point, 4 runs (4 atoms): from 7 s (8×8×8 k-mesh, light settings) to 9 s (8×8×8 k-mesh, spin-polarised, light settings) on 4 vCPUs (AMD EPYC), summing to 34 s.", "Our DFT code, r²SCAN relaxation (4 atoms, 600 k-points, 5 steps): 13 s on 4 vCPUs (AMD EPYC).", "Our DFT code, r²SCAN relaxation (4 atoms, 3,456 k-points, 4 steps): 14 s on 16 vCPUs (AMD EPYC).", "Our DFT code, r²SCAN single point with band energies (4 atoms, 9×9×9 k-mesh, bands at 307 k-points): 17 s on 4 vCPUs (AMD EPYC).", "Our DFT code, r²SCAN single point with density of states (4 atoms, 13×13×13 k-mesh): 22 s on 4 vCPUs (AMD EPYC).", "Our DFT code, r²SCAN+SOC single point with density of states (4 atoms, 13×13×13 k-mesh): 19 s on 16 vCPUs (AMD EPYC).", "Together these used 15 vCPU-minutes."]}}